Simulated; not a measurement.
{"formula": "C7H7N3O2", "space_group": "Pc", "property": "Bader charges", "method": {"name": "r²SCAN+rVV10, with Bader's analysis of the density", "program": "our DFT code", "known_error": "In our tests on over 100 crystals, our DFT code's and VASP's mean charges of an element differed by 0.01 e in the median, and by about 0.3 e at most, in perchlorates, where our DFT code's match a calculation with all the electrons."}, "notes": ["Sites are numbered by element in the order of the structure's list, and are given only where an element's atoms differ by 0.05 e or more.", "A Bader charge is not an oxidation state: in a salt it's usually smaller, and in an alloy it also counts how the atoms share the space.", "Our own script averages the atoms' charges, and gives any maximum of the density on a bond between two like atoms of a non-metal or metalloid to those atoms."], "caution": "The crystal's structure or ground state is in some doubt; see the notes after the results.", "structure": {"cell": {"a": 3.653, "b": 6.288, "c": 15.122, "beta": 97.52}, "sites": [["C", "2a", 0, -0.0072, 0], ["C", "2a", 0.035, 0.2045, 0.8395], ["C", "2a", 0.1261, 0.1157, 0.431], ["C", "2a", 0.1433, 0.0084, 0.3508], ["C", "2a", 0.7716, 0.3109, 0.0669], ["C", "2a", 0.8925, 0.2076, 0.9912], ["C", "2a", 0.9072, 0.3104, 0.9089], ["H", "2a", 0.0464, 0.2822, 0.7761], ["H", "2a", 0.2185, 0.2787, 0.4389], ["H", "2a", 0.4772, 0.2612, 0.6348], ["H", "2a", 0.5189, 0.506, 0.6884], ["H", "2a", 0.7532, 0.2145, 0.1262], ["H", "2a", 0.8126, 0.4731, 0.9001], ["H", "2a", 0.9828, 0.0875, 0.5627], ["O", "2a", 0.3248, 0.0175, 0.2108], ["O", "2a", 0.3407, 0.3116, 0.2864], ["N", "2a", 0.277, 0.1179, 0.2789], ["N", "2a", 0.593, 0.4069, 0.6402], ["N", "2a", 0.6876, 0.4887, 0.5657]], "relaxed_in": "r²SCAN+rVV10", "starting_structure": "a measured one from the Crystallography Open Database"}, "values": {"mean_charges_e": {"C": 0.13, "H": 0.2, "O": -0.54, "N": -0.39}, "charges_of_unlike_sites_e": {"C1": -0.01, "C2": 0.0, "C3": 0.0, "C4": 0.27, "C5": 0.61, "C6": 0.0, "C7": 0.0, "H1": 0.11, "H2": 0.12, "H3": 0.45, "H4": 0.46, "H5": 0.07, "H6": 0.09, "H7": 0.07, "N1": 0.28, "N2": -0.72, "N3": -0.73}, "mean_basin_volumes_Å3": {"C": 9.8, "H": 5.0, "O": 16.0, "N": 12.1}}, "ground_state": {"method": "r²SCAN+rVV10", "program": "our DFT code", "energy_above_hull_meV_per_atom": 419, "magnetic_order": "none"}, "notes_on_the_results": {"notes": ["The remaining notes are on the crystal's structure and ground state.", "Its volume ends 5% smaller than in the measured structure from which it began. The calculation leaves out thermal and zero-point expansion.", "In our tests on crystals of molecules, so narrow a gap in r²SCAN+rVV10 was typically 25 to 40% narrower than HSE06's, which may itself be too narrow."]}, "run_times": {"this_property": ["Our DFT code, r²SCAN+rVV10 single point with Bader charges (38 atoms, 108 k-points): 21 s on 16 vCPUs (AMD EPYC)."]}}